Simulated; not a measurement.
{"material": "TiRh₃ on β-Ga₂O₃(100)", "family": "contacts to zinc oxide and gallium oxide", "design": {"semiconductor": "beta-Ga2O3", "face": "(100)", "contact": "TiRh3"}, "name": "TiRh₃ on β-Ga₂O₃(100)", "semiconductor": "beta-Ga2O3", "semiconductor_face": "(100)", "contact": "TiRh3", "contact_structure": "relaxed from COD 1537861", "contact_space_group": "Pm-3m", "spin": "none, so any magnetic order is left out", "terminating_element": null, "segregated_element": null, "method": "Periodic cells of alternating semiconductor and contact, each with two interfaces and its own orientation of the contact, which takes the strain. The learned potential PET-MAD chose each cell's endings and arrangement. The DFT code then relaxed all but the semiconductor's middle in r²SCAN (PAW, 480 eV). A barrier joins r²SCAN's Fermi level to the bulk's HSE06 band edges through the electrostatic potential in that middle. It and the interface energy are means of the cell's two interfaces. The interface energy is against the bulk semiconductor and the strained contact, whose strain energy is the learned potential's, at the chemical potentials given, which are in the middle of any range that is left free, and against the pure element for any added atoms. That with no reservoir has each cell at the potentials that favour it least, of those that the two crystals allow. A relaxation has settled once its forces are under 0.12 eV/Å and the next step promises under 0.03 eV, or once they are under 0.35 eV/Å and two steps have gained under 0.03 eV.", "check_against_measurements": {"summary": "This method failed its comparison with measurements on such contacts. Against published electron barriers of 28 contacts on ZnO and β-Ga₂O₃, it was 0.57 eV off (root mean square), and 0.28 eV too low on average. The difference between two contacts was 0.75 eV off, which is worse than the 0.25 eV of predicting none, as it makes barriers vary with the metal far more than measured ones do. Compounds and interface energies are unchecked. That comparison came before the search was made to favour stoichiometric faces, and a rerun of most of its cases was still worse than predicting none. The calculated gaps of ZnO and β-Ga₂O₃ are only 2.50 and 4.19 eV, against a measured 3.35 (as quoted in Allen's thesis, University of Canterbury, 2008) and 4.88 (as quoted by Mock et al., Physical Review B 96, 245205, 2017), so hole barriers are probably too low. So these values are this method's, and aren't known to be a real contact's.", "properties": {}}, "notes": ["every interface is clean and at 0 K; the search lets the outer 3 to 4 Å of each crystal mix, which for a reactive metal can take up most or all of the contact, as that may be only 11 Å thick", "the search is short and can miss the lowest arrangement, and the barriers have no image lowering or band bending", "the k-mesh is shifted to leave out the zone's centre, so states at a band's very edge aren't sampled; a negative barrier means that the Fermi level lies in the band, and its size is rough", "in choosing the cells, any more or less O than a stoichiometric face has was priced at whichever end of the semiconductor's range of chemical potentials favours it least"], "caution": "Some of these results are doubtful; see the notes after them.", "electron_barrier_eV": 0.39, "hole_barrier_eV": 3.8, "hse06_band_gap_eV": 4.19, "interface_energy_J_per_m2": 0.29, "interface_energy_with_no_reservoir_J_per_m2": 2.01, "values_are": "means over the cells", "cells_without_a_result": 0, "barrier_standard_error_eV": 0.72, "barrier_standard_error_is": "from the difference between a cell's two interfaces", "chemical_potentials_against_the_elements_eV": {"Ga": -2.61, "O": -1.74, "Ti": -1.35, "Rh": -0.45}, "cells": [{"contact_face": "(100)", "contact_strains_percent": [0.6, -3.9], "area_angstrom2": 70.6, "formula": "Ga71O110Rh46Ti22", "electron_barrier_eV": 0.39, "hole_barrier_eV": 3.8, "interface_energy_J_per_m2": 0.29, "rough_electron_barriers_at_the_semiconductors_upper_and_lower_faces_from_the_field_in_its_middle_eV": [-0.33, 1.11], "k_mesh": [4, 4, 1], "largest_force_eV_per_angstrom": 0.101, "relaxation_settled": true, "thickest_mixed_layer_angstrom": 1.7, "contact_atoms": 68, "contact_atoms_over_3.6_angstrom_from_the_semiconductors": 38, "structure_from_the_learned_potential": {"lattice_angstrom": [[6.077, 5.808, 0.0], [-6.077, 5.808, 0.0], [-3.157, 1.146, 40.986]], "species": ["Rh", "Rh", "Rh", "Rh", "Rh", "Rh", "Rh", "Rh", "Rh", "Rh", "Ga", "Ga", "Rh", "Ga", "Ti", "Ti", "Ti", "Ti", "O", "O", "O", "O", "O", "O", "O", "Ti", "O", "O", "O", "O", "O", "O", "O", "Ga", "Ga", "O", "O", "Ga", "Ga", "Ga", "Ga", "Ga", "Ga", "O", "O", "O", "O", "O", "O", "O", "O", "Ga", "Ga", "Ga", "Ga", "Ga", "Ga", "Ga", "Ga", "O", "O", "O", "O", "O", "O", "O", "O", "O", "O", "O", "O", "O", "O", "O", "O", "Ga", "Ga", "Ga", "Ga", "Ga", "Ga", "Ga", "Ga", "O", "O", "O", "O", "O", "O", "O", "O", "Ga", "Ga", "Ga", "Ga", "Ga", "Ga", "Ga", "Ga", "O", "O", "O", "O", "O", "O", "O", "O", "O", "O", "O", "O", "O", "O", "O", "O", "Ga", "Ga", "Ga", "Ga", "Ga", "Ga", "Ga", "Ga", "O", "O", "O", "O", "O", "O", "O", "O", "Ga", "Ga", "Ga", "Ga", "Ga", "Ga", "Ga", "Ga", "O", "O", "O", "O", "O", "O", "O", "O", "O", "O", "O", "O", "O", "O", "O", "O", "Ga", "Ga", "Ga", "Ga", "Ga", "Ga", "Ga", "Ga", "O", "O", "O", "O", "O", "O", "O", "O", "Ga", "Ga", "Ga", "Ga", "Ga", "O", "O", "Ga", "Ga", "Ga", "O", "O", "O", "O", "O", "O", "O", "O", "O", "Ga", "Ga", "O", "Ti", "Ga", "Ga", "O", "Ti", "O", "Rh", "Rh", "Rh", "Rh", "Ti", "Ti", "Ti", "Ti", "Ti", "Rh", "Rh", "Rh", "Rh", "Rh", "Rh", "Rh", "Rh", "Rh", "Rh", "Rh", "Ti", "Ti", "Ti", "Ti", "Ti", "Rh", "Rh", "Rh", "Rh", "Rh", "Rh", "Rh", "Rh", "Rh", "Rh", "Rh", "Rh", "Rh", "Rh", "Rh", "Ti", "Ti", "Ti", "Ti", "Ti", "Rh", "Rh", "Rh", "Rh", "Rh"], "cartesian_positions_angstrom": [[1.513, 10.177, -16.157], [-3.321, 7.631, -16.12], [4.014, 5.399, -16.067], [-2.05, 5.436, -16.086], [0.26, 6.588, -16.017], [-0.948, 3.016, -16.07], [0.262, 0.776, -16.057], [1.463, 4.152, -15.946], [2.78, 7.762, -15.958], [-1.071, 8.898, -15.866], [2.165, 5.905, -14.455], [0.881, 8.441, -14.488], [-2.876, 3.905, -14.243], [1.555, 2.485, -14.11], [-0.38, 4.491, -14.103], [-1.863, 7.011, -13.462], [4.491, 4.334, -13.437], [-1.608, 1.613, -13.274], [5.845, 5.83, -13.178], [-0.382, 6.009, -13.072], [-3.233, 5.823, -13.125], [3.324, 5.79, -12.969], [-2.878, 8.684, -12.964], [0.01, 2.874, -12.995], [0.035, 9.03, -12.82], [-4.804, 4.871, -12.782], [3.152, 8.491, -12.644], [-1.413, 1.536, -11.082], [-1.523, 9.987, -11.055], [-4.53, 4.42, -10.987], [1.511, 1.65, -10.993], [-1.592, 7.349, -11.114], [1.516, 4.238, -10.959], [2.974, 2.944, -10.859], [0.042, 2.97, -10.826], [-1.51, 4.143, -10.88], [1.498, 7.509, -10.859], [-0.081, 8.566, -10.822], [-2.99, 2.862, -10.74], [4.576, 5.77, -10.069], [1.524, 5.839, -10.042], [-1.52, 5.778, -10.054], [-4.55, 5.99, -9.891], [3.069, 5.866, -9.037], [-0.01, 5.892, -9.018], [-0.028, 0.023, -8.978], [-3.002, 5.869, -8.969], [3.044, 2.892, -8.922], [-0.038, 8.749, -8.921], [0.007, 2.858, -8.887], [-3.034, 2.911, -8.864], [1.49, 8.734, -7.862], [1.53, 2.933, -7.85], [-1.54, 8.736, -7.838], [-1.5, 2.929, -7.828], [3.042, 5.758, -7.057], [0.002, 5.757, -7.054], [-0.012, 11.547, -7.022], [-3.031, 5.738, -7.02], [1.526, 4.555, -7.018], [-4.564, 4.538, -7.001], [-1.506, 4.542, -6.977], [4.545, 4.535, -6.974], [1.514, 7.152, -6.903], [-4.551, 7.146, -6.893], [-1.516, 7.152, -6.879], [4.555, 7.145, -6.878], [-3.039, 5.96, -5.056], [0.004, 0.154, -5.055], [0.004, 5.961, -5.062], [3.032, 5.963, -5.063], [-3.038, 8.578, -4.931], [0.0, 2.77, -4.931], [0.0, 8.578, -4.931], [3.038, 8.578, -4.931], [-1.519, 7.369, -4.864], [1.519, 1.561, -4.864], [1.519, 7.369, -4.864], [-1.519, 1.561, -4.864], [-3.038, 4.38, -4.054], [0.0, 10.188, -4.054], [0.0, 4.38, -4.054], [3.038, 4.38, -4.054], [-1.519, 4.423, -3.02], [-4.557, 4.423, -3.02], [1.519, 4.423, -3.02], [4.557, 4.423, -3.02], [-1.519, 7.234, -2.931], [-4.557, 7.234, -2.931], [1.519, 7.234, -2.931], [4.557, 7.234, -2.931], [0.0, 7.276, -1.897], [-3.038, 7.276, -1.897], [3.038, 7.276, -1.897], [0.0, 1.469, -1.897], [-1.519, 4.288, -1.087], [1.519, 10.096, -1.087], [1.519, 4.288, -1.087], [-1.519, 10.096, -1.087], [0.0, 3.079, -1.02], [-3.038, 3.079, -1.02], [3.038, 3.079, -1.02], [0.0, 8.886, -1.02], [0.0, 5.69, -0.913], [-3.038, 5.69, -0.913], [3.038, 5.69, -0.913], [0.0, 11.498, -0.913], [-1.519, 4.504, 0.913], [-4.557, 4.504, 0.913], [1.519, 4.504, 0.913], [4.557, 4.504, 0.913], [-1.519, 7.116, 1.02], [-4.557, 7.116, 1.02], [1.519, 7.116, 1.02], [4.557, 7.116, 1.02], [0.0, 5.907, 1.087], [-3.038, 5.907, 1.087], [3.038, 5.907, 1.087], [0.0, 0.099, 1.087], [-1.519, 2.918, 1.897], [1.519, 8.726, 1.897], [1.519, 2.918, 1.897], [-1.519, 8.726, 1.897], [0.0, 2.961, 2.931], [-3.038, 2.961, 2.931], [3.038, 2.961, 2.931], [0.0, 8.769, 2.931], [0.0, 5.772, 3.02], [-3.038, 5.772, 3.02], [3.038, 5.772, 3.02], [0.0, 11.58, 3.02], [1.519, 5.814, 4.054], [-1.519, 5.814, 4.054], [4.557, 5.814, 4.054], [-4.557, 5.814, 4.054], [0.0, 2.826, 4.864], [3.038, 8.634, 4.864], [-3.038, 8.634, 4.864], [0.0, 8.634, 4.864], [1.519, 1.616, 4.931], [-1.519, 1.616, 4.931], [-1.519, 7.424, 4.931], [1.519, 7.424, 4.931], [1.519, 4.245, 5.096], [-1.522, 4.242, 5.082], [-1.519, 10.045, 5.085], [1.524, 10.047, 5.089], [-0.01, 3.043, 6.892], [3.046, 3.055, 6.908], [-0.006, 8.85, 6.926], [-3.028, 3.026, 6.929], [-0.031, 11.436, 7.054], [-3.025, 5.629, 7.073], [3.037, 5.653, 7.082], [0.015, 5.659, 7.087], [-4.565, 4.433, 7.032], [-1.5, 4.441, 7.03], [4.538, 4.428, 7.057], [1.522, 4.448, 7.066], [-0.066, 1.462, 7.826], [-2.997, 7.275, 7.842], [0.015, 7.282, 7.92], [3.056, 7.269, 7.924], [1.489, 1.511, 8.815], [-1.52, 7.387, 8.965], [1.544, 7.361, 8.988], [-1.461, 4.222, 8.979], [1.498, 10.125, 8.996], [4.576, 7.263, 9.035], [1.525, 4.253, 9.059], [4.504, 4.35, 9.1], [-3.006, 4.323, 9.91], [-0.008, 10.15, 10.005], [0.003, 4.336, 10.063], [2.997, 4.305, 10.135], [-4.476, 7.114, 10.625], [-3.0, 5.934, 10.761], [0.013, 5.986, 10.861], [1.462, 7.248, 10.89], [-1.499, 7.11, 10.898], [4.552, 7.203, 10.971], [-5.958, 5.938, 11.052], [2.97, 5.937, 11.07], [-2.958, 2.846, 11.082], [-0.001, 8.663, 11.107], [-3.25, 8.482, 11.144], [-0.079, 2.827, 11.249], [1.642, 7.592, 12.855], [-1.475, 7.42, 12.829], [4.604, 6.85, 12.982], [-3.021, 3.136, 13.004], [-0.136, 8.768, 13.144], [-3.888, 6.066, 13.164], [-5.713, 6.011, 13.198], [-3.236, 8.111, 13.176], [-0.103, 3.254, 13.216], [0.847, 4.961, 13.268], [2.586, 5.729, 13.306], [3.605, 4.123, 13.308], [-2.041, 3.72, 15.045], [1.264, 2.406, 15.099], [0.146, 10.472, 15.1], [-1.062, 7.195, 15.133], [-3.48, 5.892, 15.161], [0.309, 4.977, 15.198], [-1.194, 1.359, 15.247], [3.764, 3.766, 15.289], [1.505, 8.255, 15.387], [2.622, 6.009, 15.567], [-5.31, 6.52, 17.064], [-2.889, 7.678, 17.087], [-4.059, 4.24, 17.094], [-1.642, 5.39, 17.12], [-0.413, 3.07, 17.158], [1.964, 4.162, 17.17], [-0.45, 8.851, 17.187], [4.493, 5.385, 17.193], [0.723, 6.564, 17.204], [3.282, 7.802, 17.211], [-1.007, 1.333, 19.159], [-2.264, 9.44, 19.128], [-3.466, 5.982, 19.12], [1.375, 8.31, 19.16], [0.172, 4.796, 19.152], [1.398, 2.446, 19.103], [0.208, 10.617, 19.111], [-1.075, 7.125, 19.128], [-2.246, 3.693, 19.127], [2.606, 5.976, 19.088], [-5.276, 6.554, 21.07], [-0.436, 8.872, 21.069], [-1.649, 5.395, 21.096], [3.211, 7.704, 21.039], [2.011, 4.234, 21.032], [-0.42, 3.078, 21.055], [4.433, 5.377, 21.045], [-2.852, 7.718, 21.082], [-4.07, 4.233, 21.069], [0.772, 6.546, 21.052], [-1.041, 1.334, 22.92], [-2.234, 9.469, 23.081], [-3.458, 5.96, 23.051], [1.379, 8.283, 22.954], [0.15, 4.816, 23.006], [1.43, 2.532, 23.017], [0.179, 10.62, 23.009], [-1.035, 7.144, 23.088], [-2.261, 3.63, 23.031], [2.59, 5.944, 23.015]]}, "structure_relaxed_in_r2scan": {"lattice_angstrom": [[6.077, 5.808, 0.0], [-6.077, 5.808, 0.0], [-3.077, 1.183, 41.001]], "species": ["Rh", "Rh", "Rh", "Rh", "Rh", "Rh", "Rh", "Rh", "Rh", "Rh", "Ga", "Ga", "Rh", "Ga", "Ti", "Ti", "Ti", "Ti", "O", "O", "O", "O", "O", "O", "O", "Ti", "O", "O", "O", "O", "O", "O", "O", "Ga", "Ga", "O", "O", "Ga", "Ga", "Ga", "Ga", "Ga", "Ga", "O", "O", "O", "O", "O", "O", "O", "O", "Ga", "Ga", "Ga", "Ga", "Ga", "Ga", "Ga", "Ga", "O", "O", "O", "O", "O", "O", "O", "O", "O", "O", "O", "O", "O", "O", "O", "O", "Ga", "Ga", "Ga", "Ga", "Ga", "Ga", "Ga", "Ga", "O", "O", "O", "O", "O", "O", "O", "O", "Ga", "Ga", "Ga", "Ga", "Ga", "Ga", "Ga", "Ga", "O", "O", "O", "O", "O", "O", "O", "O", "O", "O", "O", "O", "O", "O", "O", "O", "Ga", "Ga", "Ga", "Ga", "Ga", "Ga", "Ga", "Ga", "O", "O", "O", "O", "O", "O", "O", "O", "Ga", "Ga", "Ga", "Ga", "Ga", "Ga", "Ga", "Ga", "O", "O", "O", "O", "O", "O", "O", "O", "O", "O", "O", "O", "O", "O", "O", "O", "Ga", "Ga", "Ga", "Ga", "Ga", "Ga", "Ga", "Ga", "O", "O", "O", "O", "O", "O", "O", "O", "Ga", "Ga", "Ga", "Ga", "Ga", "O", "O", "Ga", "Ga", "Ga", "O", "O", "O", "O", "O", "O", "O", "O", "O", "Ga", "Ga", "O", "Ti", "Ga", "Ga", "O", "Ti", "O", "Rh", "Rh", "Rh", "Rh", "Ti", "Ti", "Ti", "Ti", "Ti", "Rh", "Rh", "Rh", "Rh", "Rh", "Rh", "Rh", "Rh", "Rh", "Rh", "Rh", "Ti", "Ti", "Ti", "Ti", "Ti", "Rh", "Rh", "Rh", "Rh", "Rh", "Rh", "Rh", "Rh", "Rh", "Rh", "Rh", "Rh", "Rh", "Rh", "Rh", "Ti", "Ti", "Ti", "Ti", "Ti", "Rh", "Rh", "Rh", "Rh", "Rh"], "cartesian_positions_angstrom": [[1.427, 10.127, -16.21], [-3.431, 7.57, -16.112], [3.937, 5.364, -16.144], [-2.112, 5.415, -16.111], [0.201, 6.605, -16.072], [-0.992, 3.018, -16.084], [0.166, 0.752, -16.073], [1.412, 4.164, -15.973], [2.724, 7.738, -15.999], [-1.178, 8.893, -15.789], [2.109, 5.914, -14.493], [0.825, 8.42, -14.479], [-2.963, 3.855, -14.292], [1.563, 2.584, -14.108], [-0.414, 4.468, -14.137], [-1.986, 7.022, -13.758], [4.509, 4.304, -13.531], [-1.614, 1.61, -13.277], [5.853, 5.83, -13.272], [-0.55, 6.043, -13.207], [-3.298, 5.829, -13.156], [3.345, 5.796, -13.077], [-2.853, 8.669, -12.959], [-0.013, 2.889, -12.965], [0.045, 9.052, -12.785], [-4.809, 4.886, -12.786], [3.197, 8.528, -12.616], [-1.408, 1.537, -11.05], [-1.519, 10.001, -10.989], [-4.522, 4.407, -10.952], [1.523, 1.654, -10.95], [-1.565, 7.394, -10.949], [1.539, 4.234, -10.934], [3.019, 2.924, -10.868], [0.053, 2.97, -10.844], [-1.49, 4.157, -10.815], [1.509, 7.512, -10.821], [-0.068, 8.595, -10.821], [-2.987, 2.888, -10.741], [4.584, 5.78, -10.047], [1.537, 5.839, -10.033], [-1.504, 5.8, -10.016], [-4.537, 5.973, -9.889], [3.073, 5.869, -8.994], [0.018, 5.865, -8.97], [-0.013, 0.036, -8.943], [-3.003, 5.857, -8.926], [3.042, 2.909, -8.884], [-0.014, 8.758, -8.88], [0.016, 2.868, -8.866], [-3.026, 2.91, -8.84], [1.505, 8.739, -7.848], [1.533, 2.94, -7.844], [-1.529, 8.741, -7.844], [-1.49, 2.935, -7.83], [3.048, 5.752, -7.054], [0.011, 5.75, -7.046], [-0.004, 11.544, -7.02], [-3.025, 5.735, -7.013], [1.532, 4.544, -6.952], [-4.555, 4.532, -6.94], [-1.501, 4.534, -6.929], [4.553, 4.533, -6.932], [1.521, 7.152, -6.864], [-4.551, 7.148, -6.856], [-1.51, 7.154, -6.852], [4.559, 7.148, -6.85], [-3.036, 5.97, -5.02], [0.005, 0.162, -5.021], [0.006, 5.971, -5.024], [3.038, 5.972, -5.025], [-3.038, 8.578, -4.931], [0.0, 2.77, -4.931], [0.0, 8.578, -4.931], [3.038, 8.578, -4.931], [-1.519, 7.369, -4.864], [1.519, 1.561, -4.864], [1.519, 7.369, -4.864], [-1.519, 1.561, -4.864], [-3.038, 4.38, -4.054], [0.0, 10.188, -4.054], [0.0, 4.38, -4.054], [3.038, 4.38, -4.054], [-1.519, 4.423, -3.02], [-4.557, 4.423, -3.02], [1.519, 4.423, -3.02], [4.557, 4.423, -3.02], [-1.519, 7.234, -2.931], [-4.557, 7.234, -2.931], [1.519, 7.234, -2.931], [4.557, 7.234, -2.931], [0.0, 7.276, -1.897], [-3.038, 7.276, -1.897], [3.038, 7.276, -1.897], [0.0, 1.469, -1.897], [-1.519, 4.288, -1.087], [1.519, 10.096, -1.087], [1.519, 4.288, -1.087], [-1.519, 10.096, -1.087], [0.0, 3.079, -1.02], [-3.038, 3.079, -1.02], [3.038, 3.079, -1.02], [0.0, 8.886, -1.02], [0.0, 5.69, -0.913], [-3.038, 5.69, -0.913], [3.038, 5.69, -0.913], [0.0, 11.498, -0.913], [-1.519, 4.504, 0.913], [-4.557, 4.504, 0.913], [1.519, 4.504, 0.913], [4.557, 4.504, 0.913], [-1.519, 7.116, 1.02], [-4.557, 7.116, 1.02], [1.519, 7.116, 1.02], [4.557, 7.116, 1.02], [0.0, 5.907, 1.087], [-3.038, 5.907, 1.087], [3.038, 5.907, 1.087], [0.0, 0.099, 1.087], [-1.519, 2.918, 1.897], [1.519, 8.726, 1.897], [1.519, 2.918, 1.897], [-1.519, 8.726, 1.897], [0.0, 2.961, 2.931], [-3.038, 2.961, 2.931], [3.038, 2.961, 2.931], [0.0, 8.769, 2.931], [0.0, 5.772, 3.02], [-3.038, 5.772, 3.02], [3.038, 5.772, 3.02], [0.0, 11.58, 3.02], [1.519, 5.814, 4.054], [-1.519, 5.814, 4.054], [4.557, 5.814, 4.054], [-4.557, 5.814, 4.054], [0.0, 2.826, 4.864], [3.038, 8.634, 4.864], [-3.038, 8.634, 4.864], [0.0, 8.634, 4.864], [1.519, 1.616, 4.931], [-1.519, 1.616, 4.931], [-1.519, 7.424, 4.931], [1.519, 7.424, 4.931], [1.519, 4.234, 5.057], [-1.521, 4.233, 5.047], [-1.522, 10.037, 5.05], [1.523, 10.039, 5.052], [-0.007, 3.036, 6.854], [3.042, 3.04, 6.875], [-0.004, 8.844, 6.882], [-3.029, 3.024, 6.882], [-0.026, 11.443, 6.985], [-3.027, 5.64, 7.005], [3.038, 5.651, 7.014], [0.015, 5.66, 7.011], [-4.563, 4.437, 7.027], [-1.501, 4.443, 7.028], [4.542, 4.424, 7.06], [1.523, 4.442, 7.061], [-0.05, 1.452, 7.818], [-3.014, 7.261, 7.854], [0.009, 7.267, 7.898], [3.052, 7.258, 7.894], [1.484, 1.488, 8.818], [-1.518, 7.374, 8.918], [1.539, 7.342, 8.93], [-1.461, 4.225, 8.943], [1.504, 10.115, 8.954], [4.572, 7.253, 8.965], [1.52, 4.244, 9.002], [4.516, 4.338, 9.041], [-3.004, 4.307, 9.909], [-0.001, 10.142, 9.992], [0.008, 4.295, 10.052], [2.999, 4.272, 10.093], [-4.498, 7.123, 10.672], [-3.004, 5.942, 10.683], [0.005, 5.967, 10.787], [1.459, 7.219, 10.857], [-1.504, 7.112, 10.891], [4.535, 7.176, 10.919], [-5.996, 5.931, 10.996], [2.958, 5.906, 10.975], [-2.941, 2.819, 11.022], [0.009, 8.648, 11.052], [-3.22, 8.483, 11.09], [-0.027, 2.776, 11.198], [1.641, 7.539, 12.768], [-1.452, 7.418, 12.775], [4.474, 6.879, 12.86], [-2.983, 3.007, 13.027], [-0.096, 8.726, 13.175], [-4.005, 6.228, 13.055], [-5.824, 6.084, 13.214], [-3.189, 8.094, 13.224], [-0.124, 3.276, 13.278], [0.843, 4.952, 13.306], [2.603, 5.734, 13.316], [3.603, 4.12, 13.332], [-2.066, 3.791, 15.019], [1.305, 2.416, 15.107], [0.126, 10.53, 15.062], [-1.066, 7.173, 15.134], [-3.528, 5.925, 15.167], [0.31, 5.014, 15.223], [-1.146, 1.442, 15.35], [3.777, 3.746, 15.329], [1.466, 8.3, 15.457], [2.642, 6.057, 15.542], [-5.314, 6.548, 17.069], [-2.885, 7.696, 17.103], [-4.06, 4.277, 17.081], [-1.657, 5.417, 17.152], [-0.412, 3.122, 17.152], [1.977, 4.184, 17.122], [-0.441, 8.873, 17.164], [4.494, 5.403, 17.182], [0.732, 6.57, 17.213], [3.275, 7.831, 17.223], [-1.004, 1.351, 19.142], [-2.263, 9.463, 19.126], [-3.467, 6.0, 19.127], [1.382, 8.325, 19.171], [0.17, 4.818, 19.148], [1.401, 2.489, 19.088], [0.204, 10.636, 19.095], [-1.066, 7.148, 19.125], [-2.243, 3.706, 19.13], [2.609, 5.988, 19.086], [-5.283, 6.58, 21.061], [-0.427, 8.899, 21.049], [-1.645, 5.414, 21.087], [3.222, 7.725, 21.034], [2.003, 4.25, 21.034], [-0.421, 3.096, 21.05], [4.432, 5.396, 21.038], [-2.856, 7.733, 21.058], [-4.062, 4.251, 21.059], [0.771, 6.57, 21.044], [-1.048, 1.341, 22.912], [-2.222, 9.492, 23.052], [-3.439, 6.008, 23.036], [1.363, 8.298, 22.946], [0.148, 4.812, 22.992], [1.419, 2.539, 23.002], [0.219, 10.642, 22.991], [-1.037, 7.172, 23.059], [-2.273, 3.638, 23.027], [2.596, 5.971, 22.973]]}}], "notes_on_the_results": {"notes": ["in cell 1 one or more of the contact's atoms have at least four O neighbours, as in their oxide, which the mixed layer's thickness can miss; the barrier is that of this reacted interface", "at electron barriers under 0.31 eV the Fermi level is inside r²SCAN's own conduction band, whose electrons may hold the barrier up", "in its cell the two crystals have mixed, so the interface isn't abrupt: the barrier there is that of the mixed layer found, and not of the contact's own crystal and face, and the interface energy includes the heat of that reaction, as far as this thin cell and short search let it go", "the search could add or remove atoms at the chemical potentials given, as if from a reservoir, and the interface energy includes what that gained; had the two crystals been their only source, with pure elements left over, the same cells would give 2.01 J/m², or less if those elements reacted in turn", "the valence edge is the highest level on the k-mesh, without spin–orbit coupling, so the gap and the hole barrier may be a little over this method's converged values"]}, "run_times": ["structure search with the learned potential PET-MAD (249 atoms): 2,108 s on 16 vCPUs (AMD EPYC).", "r²SCAN relaxation (249 atoms): 722 s on 16 vCPUs (AMD EPYC).", "r²SCAN single point (249 atoms): 897 s on 60 vCPUs (AMD EPYC)."]}